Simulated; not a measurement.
{"material": "amorphous Ge₄₉Sb₇Se₂₂Te₂₂", "family": "selector and phase-change alloys", "design": {"base": "Ge", "second": "Te", "second_percent": 22, "third": "Se", "third_percent": 22, "fourth": "Sb", "fourth_percent": 7}, "nominal_atomic_percent": {"Ge": 49.0, "Sb": 7.0, "Se": 22.0, "Te": 22.0}, "method": "One cell of this glass, which learned potentials quenched from the melt and DFT then relaxed. One cell's values scatter about the glass's. The melts were cooled under a load, which was chosen to bring six trial glasses near their measured densities. So fast a quench leaves more disorder than a real glass has, and the composition may really crystallise or unmix. VASP then calculated the cells in r²SCAN+rVV10 at one k-point, without spin. A cell counts as relaxed if no force is over 0.15 eV/Å. A learned potential proposes how the ions follow a strain or a field, and directions in which it slides are pinned. That can leave one cell's modulus a fifth too high. The moduli are Voigt's averages, an upper bound. Neighbours are counted within 0.4 Å of the sum of their covalent radii but not across four-membered rings, and their means are over the atoms. The mean bond length averages each kind of bond's median. The formation energy is from the elements' crystals and molecules, whose runs had their own cutoff and k-meshes, with no correction. The electrons' responses are plain r²SCAN's. The spectrum is of independent electrons on a finer mesh, with the empty bands raised by HSE06's shift. Tauc's line is fitted where α is 100,000 to 400,000 per cm. The index is at 1550 nm, from that spectrum alone. The index leaves out the defects' absorption, below the Tauc gap or under 0.25 eV in r²SCAN. A nearly gapless cell's index can be a fifth from the others'.", "check_against_measurements": {"summary": "Against measurements on chalcogenide films and glasses, this method's mean error, and its root-mean-square error in a change, were: density 3% low and 4% (32 cases, and 1 with no value); Young's modulus 14% low and 20% (32 cases); index 7% high and 11% (18 cases); dielectric constant κ 4% high and 24% (8 cases, and 2 with no value); Tauc gap 22% low and 29% (27 cases). Over amorphous materials of all sorts, they were 1% high and 2% for 50 bond lengths, and 1% high and 13% for 53 coordination numbers. Between like materials the Tauc gap did no better than predicting no change. There were too few cases to judge dielectric constant κ. No formation energy or thermal conductivity was compared.", "properties": {"density": {"bar": "met", "least_change_taken_as_resolved": "10%"}, "Young's modulus": {"bar": "missed, with an error in a change of 20%, against a bar of 13% and 44% for predicting no change", "least_change_taken_as_resolved": "22%"}, "refractive index": {"bar": "missed, with an error in a change of 11%, against a bar of 3.5% and 22% for predicting no change", "least_change_taken_as_resolved": "13%"}, "mean bond length": {"bar": "missed, with an error in a change of 2.7% among films, against a bar of 2% and 22% for predicting no change", "least_change_taken_as_resolved": "4%"}, "mean coordination number": {"bar": "missed, with an error in a change of 13% (15% among films), against a bar of 10% and 69% for predicting no change", "least_change_taken_as_resolved": "17%"}}, "failed": {"Tauc gap, between like materials": "an error in a change of 29%, against a bar of 9% and 24% for predicting no change"}}, "atoms_in_the_cell": {"Ge": 49, "Sb": 6, "Se": 22, "Te": 22}, "density_g_per_cm3": 5.285, "youngs_modulus_gpa": 34.036, "mean_coordination": 3.071, "mean_bond_length_angstrom": 2.579, "formation_energy_ev_per_atom": 0.001, "static_dielectric_constant": 26.894, "refractive_index": 4.285, "tauc_gap_ev": 0.665, "bulk_modulus_gpa": 24.975, "shear_modulus_gpa": 13.37, "electronic_dielectric_constant": 15.279, "hse06_gap_between_levels_at_gamma_ev": 0.701, "failures": [], "structure_from_the_learned_potential": {"cubic_cell_side_angstrom": 14.063, "positions_angstrom": {"Ge": [[5.669, 6.179, 11.355], [0.08, 7.591, 4.814], [9.44, 12.985, 8.245], [11.663, 1.151, 11.217], [12.405, 11.643, 6.046], [12.549, 11.793, 12.607], [10.925, 11.026, 4.2], [1.192, 5.542, 14.022], [5.923, 0.057, 11.852], [1.499, 12.978, 0.944], [9.733, 7.001, 11.661], [1.233, 4.88, 2.312], [10.287, 5.256, 7.219], [3.499, 0.724, 6.933], [3.695, 10.833, 5.819], [10.096, 12.293, 12.594], [2.879, 4.632, 5.51], [5.536, 4.605, 0.583], [8.921, 7.265, 1.172], [6.346, 11.442, 2.756], [0.181, 2.784, 7.493], [8.856, 1.63, 13.562], [13.313, 13.913, 5.781], [6.824, 13.703, 7.14], [2.198, 6.47, 3.98], [11.403, 8.99, 9.147], [2.738, 2.451, 13.349], [3.961, 7.141, 2.372], [10.362, 3.088, 3.026], [0.968, 8.486, 8.168], [2.324, 2.719, 1.68], [13.573, 7.645, 11.625], [3.489, 6.737, 13.938], [1.055, 2.975, 5.229], [2.856, 8.962, 11.229], [3.676, 5.169, 7.894], [6.216, 10.407, 12.582], [10.348, 7.793, 6.951], [8.144, 8.235, 3.371], [10.459, 8.513, 4.435], [9.752, 13.773, 10.659], [11.844, 3.412, 8.041], [4.81, 3.835, 4.174], [7.828, 3.503, 0.734], [13.111, 9.99, 10.914], [8.831, 10.207, 12.477], [4.673, 11.887, 9.098], [2.763, 10.378, 3.439], [7.925, 5.356, 8.145]], "Sb": [[1.467, 0.447, 4.432], [9.149, 13.419, 0.785], [10.974, 0.969, 4.911], [13.755, 10.898, 0.863], [6.972, 2.807, 5.338], [0.233, 1.047, 1.935]], "Se": [[13.255, 6.799, 13.814], [8.389, 10.37, 2.121], [2.552, 12.457, 7.173], [12.162, 12.282, 2.509], [8.12, 1.413, 11.249], [6.794, 12.033, 10.734], [9.145, 9.117, 10.275], [11.859, 6.612, 10.238], [5.104, 0.338, 8.919], [5.421, 0.42, 5.249], [11.6, 11.692, 8.311], [13.787, 0.488, 8.012], [5.813, 5.785, 3.167], [7.939, 5.345, 10.539], [6.022, 3.849, 7.746], [4.962, 9.264, 3.062], [4.489, 2.173, 2.463], [3.33, 12.52, 2.414], [12.377, 7.719, 3.209], [11.809, 3.409, 10.425], [0.785, 3.603, 12.618], [8.036, 2.076, 2.701]], "Te": [[1.441, 10.868, 10.11], [13.807, 13.788, 11.428], [13.694, 6.276, 6.972], [6.639, 7.114, 13.797], [9.292, 4.932, 4.765], [7.633, 7.719, 7.114], [10.612, 8.845, 13.91], [9.966, 1.571, 7.469], [2.718, 9.332, 13.761], [6.179, 11.091, 6.86], [6.373, 13.062, 0.425], [2.881, 13.895, 12.915], [9.125, 12.888, 4.686], [10.036, 4.986, 0.627], [1.751, 6.692, 10.566], [0.412, 10.074, 5.846], [13.265, 4.079, 3.773], [3.379, 8.383, 6.9], [5.31, 8.818, 10.324], [2.154, 3.242, 9.117], [4.927, 3.185, 12.189], [11.453, 1.939, 13.7]]}}, "structure_relaxed_by_dft": {"cubic_cell_side_angstrom": 14.054, "positions_angstrom": {"Ge": [[5.474, 6.267, 11.352], [0.067, 7.652, 4.746], [9.471, 12.824, 8.222], [11.678, 1.134, 11.226], [12.331, 11.544, 6.014], [12.562, 11.782, 12.588], [10.737, 10.971, 4.147], [1.251, 5.515, 13.975], [5.936, 0.136, 11.446], [1.445, 13.011, 0.985], [9.559, 6.928, 11.679], [1.352, 4.943, 2.304], [10.217, 5.161, 7.235], [3.37, 0.731, 6.784], [3.828, 10.823, 5.76], [10.112, 12.282, 12.563], [2.865, 4.683, 5.538], [5.56, 4.654, 0.571], [9.006, 7.222, 1.223], [6.455, 11.515, 2.892], [0.13, 2.779, 7.503], [8.74, 1.592, 13.492], [13.28, 13.821, 5.785], [6.791, 13.833, 7.313], [2.282, 6.592, 4.03], [11.319, 8.904, 9.17], [2.722, 2.407, 13.348], [4.028, 7.193, 2.316], [10.455, 2.961, 2.985], [1.044, 8.521, 8.049], [2.328, 2.74, 1.682], [13.487, 7.526, 11.586], [3.53, 6.784, 13.814], [0.949, 3.106, 5.223], [2.779, 8.927, 11.134], [3.69, 5.139, 7.928], [6.269, 10.41, 12.641], [10.413, 7.702, 6.974], [8.088, 8.194, 3.383], [10.437, 8.406, 4.458], [9.805, 13.713, 10.594], [11.832, 3.408, 8.167], [4.796, 3.871, 4.179], [7.853, 3.543, 0.695], [13.061, 9.91, 10.916], [8.862, 10.192, 12.496], [4.691, 11.785, 9.152], [2.824, 10.372, 3.433], [7.849, 5.374, 8.134]], "Sb": [[1.4, 0.575, 4.461], [9.145, 13.37, 0.741], [10.964, 1.038, 5.062], [13.754, 10.863, 0.865], [6.944, 2.761, 5.323], [0.189, 1.114, 1.954]], "Se": [[13.291, 6.76, 13.814], [8.528, 10.35, 2.275], [2.651, 12.416, 7.16], [12.155, 12.197, 2.557], [8.181, 1.434, 11.094], [6.878, 11.993, 10.674], [9.064, 9.11, 10.267], [11.732, 6.567, 10.193], [4.952, 0.342, 9.051], [5.43, 0.448, 5.305], [11.694, 11.681, 8.357], [13.811, 0.464, 8.005], [5.858, 5.811, 3.22], [7.792, 5.34, 10.516], [6.012, 3.793, 7.727], [5.056, 9.338, 2.99], [4.481, 2.163, 2.517], [3.25, 12.59, 2.512], [12.392, 7.932, 3.108], [11.796, 3.416, 10.561], [0.704, 3.511, 12.669], [8.049, 2.078, 2.636]], "Te": [[1.343, 10.827, 10.018], [13.859, 13.812, 11.526], [13.43, 6.476, 6.941], [6.746, 7.092, 13.771], [9.446, 4.913, 4.719], [7.637, 7.735, 7.065], [10.651, 8.826, 13.873], [9.941, 1.553, 7.635], [2.69, 9.37, 13.688], [6.282, 11.154, 6.92], [6.389, 12.661, 0.416], [2.996, 13.847, 13.06], [9.109, 12.99, 4.75], [10.145, 4.937, 0.685], [1.679, 6.612, 10.519], [0.473, 10.124, 5.749], [13.259, 4.377, 3.746], [3.503, 8.325, 6.76], [5.18, 8.77, 10.141], [2.138, 3.213, 9.091], [4.881, 3.284, 12.185], [11.369, 1.825, 13.747]]}}, "run_times": ["melt and quench on a learned NEP in LAMMPS, and an anneal on PET-MAD-S 1.6, 6 runs (99 to 101 atoms): 691 to 1,623 s each on 4 vCPUs (AMD EPYC, Intel Xeon).", "r²SCAN+rVV10 relaxation in VASP, 6 runs (99 to 101 atoms): 307 to 1,176 s each on 16 vCPUs (AMD EPYC, Intel Xeon).", "r²SCAN response to a field in VASP, 3 runs (99 to 101 atoms): 3,319 to 5,320 s each on 16 vCPUs (AMD EPYC).", "r²SCAN+rVV10 force constants in VASP, 3 runs (99 to 101 atoms): 581 to 752 s each on 16 vCPUs (AMD EPYC).", "r²SCAN+rVV10 elastic constants in VASP, 6 runs (99 to 101 atoms): 579 to 1,369 s each on 16 vCPUs (AMD EPYC, Intel Xeon).", "HSE06 levels in VASP, 4 runs (99 to 101 atoms): 213 to 296 s each on 16 vCPUs (AMD EPYC, Intel Xeon).", "r²SCAN optical spectrum in VASP, 4 runs (99 to 101 atoms): 375 to 764 s each on 16 vCPUs (AMD EPYC, Intel Xeon).", "r²SCAN response to a field in VASP, with no result: 96 s on 16 vCPUs (AMD EPYC)."]}